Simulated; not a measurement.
{"formula": "Ag3HfF7", "space_group": "Cm", "property": "point defect", "of": {"defect": "interstitial H"}, "method": {"name": "DD-RSH-CAM supercell at one k-point, with the atoms held where r²SCAN left them after a search in PBEsol, and corrected for its size", "program": "VASP 6.6.1, with our DFT code for the band gap and the permittivities, and pydefect 0.10.1 for the correction", "known_error": "Hydrogen's levels were 0.13 eV from measured ones on average in eight semiconductors, though in wide gaps it came out deep where a shallow state is also seen."}, "notes": ["Charges from +1 to −1 were calculated, in a supercell of 55 atoms whose images lie 9.6 Å apart. There, at one mean-value k-point, away from Γ, VASP relaxed twelve defect structures with PBEsol, and then, with r²SCAN, the best at each charge that the defect held. A relaxation stops, often at its first step in the second functional, once it is predicted to gain under 4 meV more in the first or 8 meV in the second, and that gain is counted. One that runs out of steps may have up to 50 meV left. The size correction (after Kumagai and Oba) uses a static permittivity of 7 to 35 by axis.", "Only its likeliest places were calculated, so a lower one may have been missed. Only the nearest neighbours are listed, so longer bonds may be left out.", "The remaining notes are on the crystal's structure and ground state.", "r²SCAN puts Cu's and Ag's filled d levels too high, so such a compound's gap is typically 1 to 2 eV too narrow, and can close."], "caution": "Some of these results are doubtful; see the notes after them.", "values": {"host_band_gap_eV": 6.26, "stable_charges": null, "transition_levels": [{"charges": "+1/-1", "above_valence_band_eV": null, "below_conduction_band_eV": null}]}, "structure": {"cell": {"a": 7.723, "b": 7.587, "c": 6.26, "beta": 119.99}, "sites": [["Ag", "2a", 0, 0, 0], ["Ag", "4b", 0.0086, 0.2142, 0.6043], ["Hf", "2a", 0.5547, 0, 0.1056], ["F", "2a", 0.3402, 0, 0.2049], ["F", "2a", 0.6288, 0, 0.8291], ["F", "2a", 0.8664, 0, 0.2779], ["F", "4b", 0.1432, 0.2883, 0.3343], ["F", "4b", 0.364, 0.1878, 0.8619]], "relaxed_in": "r²SCAN", "starting_structure": "a calculated one from the Alexandria database"}, "ground_state": {"method": "r²SCAN", "program": "our DFT code", "energy_above_hull_meV_per_atom": 14, "magnetic_order": "none"}, "notes_on_the_results": {"notes": ["VASP then ran DD-RSH-CAM on two of the defect's structures and on the perfect cell, with the atoms held. Those are the states that were stable in r²SCAN or might become so, and the hybrid hasn't tested any other charge. The valence-band top is the perfect cell's highest level, moved by r²SCAN's step from its k-point to the true top, and the gap of 6.3 eV is DD-RSH-CAM's by our DFT code. These values leave out spin–orbit coupling, which narrows the ground state's gap by 0.09 eV. DD-RSH-CAM's share of exact exchange falls from 100% at short range to 34% at long range, which is the inverse of the crystal's electronic permittivity, and is half way between at 0.3 Å. Where a band edge is made of d levels whose shell isn't full, DD-RSH-CAM's gap can be far too wide: by 1 to 3 eV in the monoxides from MnO to NiO (Liu et al., 2020, J. Phys.: Condens. Matter 32, 015502). In our tests it is 0.7 eV too wide in TiO₂, whose shell is empty, and in LiCoO₂, whose cobalt has no moment, it is 6.5 eV where HSE06 gives 4.2.", "As the Fermi level rises through the gap, the defect's charge seems to go from +1 to −1. (+1/−1) isn't settled: at a charge of 0, the search for a trapped electron found only one that has at most a quarter of its orbital on any one atom, and whose depth this method can't give. Such a carrier can still be a small polaron that one atom shares with its neighbours. By r²SCAN or r²SCAN+rVV10, with the self-interaction taken out, most that we examined had over two thirds of their orbital on seven atoms. Whatever that state's energy, the charges +1 and −1 cross 4.65 eV above the valence-band top and 1.60 eV below the conduction-band bottom, so the donor level is at least that deep. The charge of −1 may not be stable at all, since the state at a charge of 0 may lie lower.", "Counting from the valence-band top, the study from r²SCAN's energies, in HSE06's gap of 3.5 eV, has (+1/−1) unsettled at 2.54 eV.", "At a charge of +1, it has 2 F at 1.07 to 1.25 Å. At a charge of −1, it has 3 Ag at 1.76 to 1.82 Å.", "At a charge of +1, DD-RSH-CAM leaves a force of 1.2 eV/Å, net of any in the perfect cell, on an atom, so that state might gain up to some tenths of an eV by relaxing.", "At a charge of −1 at least one starting structure didn't settle, or rearranged the whole cell, and is left out."]}, "run_times": {"this_property": ["Our DFT code, r²SCAN DFPT permittivity and Born charges with their ground state (11 atoms, 100 k-points, further k-points of its own for the field's response): 28 s on 16 vCPUs (AMD EPYC).", "Our DFT code, RPA@r²SCAN dielectric matrix at one q-point with its ground state (11 atoms, 4 k-points, 663 empty bands, 150 eV screening cutoff): 15 s on 16 vCPUs (AMD EPYC).", "Our DFT code, DD-RSH-CAM single point (11 atoms, 60 k-points): 64 s on 16 vCPUs (AMD EPYC).", "Our DFT code, DD-RSH-CAM's screened stand-in single point with band energies (11 atoms, 60 k-points, bands at 3 k-points): 94 s on 16 vCPUs (AMD EPYC).", "Our DFT code, r²SCAN single point (11 atoms, 60 k-points): 12 s on 4 vCPUs (AMD EPYC).", "Our DFT code, HSE06 single point with band energies (11 atoms, 60 k-points, bands at 3 k-points): 76 s on 16 vCPUs (AMD EPYC).", "Our DFT code, r²SCAN single point with band energies (11 atoms, 128 k-points, bands at 4 k-points): 19 s on 4 vCPUs (AMD EPYC).", "Our DFT code, r²SCAN DFPT Γ-point phonons, permittivity and Born charges with their ground state (11 atoms, 100 k-points, further k-points of its own for the field's response): 63 s on 16 vCPUs (AMD EPYC).", "pydefect, finite-size charge corrections, 17 runs: 2 to 3 s each on 4 vCPUs (AMD EPYC), summing to 37 s.", "Its runs, timed or not, include those on the perfect crystal, and the semilocal search for the defect's structures."]}}